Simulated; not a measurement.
{"formula": "YbNi4Cd", "space_group": "F-43m", "property": "surface energy and work function", "of": {"face": "(1 1 0)", "termination": "half a plane of Ni, with YbNi2Cd at 1.23 Å beneath it as cut"}, "method": {"name": "r²SCAN on a slab", "program": "dft", "known_error": "In our r²SCAN tests on four faces of Fe and Ni, work functions were 0.25 to 1.0 eV too low, and Fe's mean surface energy matched measurement; other magnets' are untested."}, "notes": ["The slab was started in the crystal's magnetic order, and no other was tried at the face.", "Its f electrons can settle in other orbitals than the crystal's, which isn't checked directly. In our tests that moved a metal's surface energy by about 0.1 J/m², and made an oxide's far too high.", "The surface stress is rough: in our test on one face of a metal, it went from 0.8 to 1.9 N/m with the mesh and the thickness.", "The moments are sizes, for each element's outermost atoms, however deep those lie. Each is within a sphere whose radius is about 0.4 of its atom's shortest bond, so a change in that bond at the face changes the value by that alone.", "The cut leaves half of one plane on each side, and a face that ends in a whole plane can have very different values.", "The cut breaks 23.5 Ni–Cd (2.87 Å), 17.6 Ni–Ni (2.44 Å), 17.6 Yb–Ni (2.88 Å) and 5.9 Yb–Cd (3.00 Å) bonds per nm², for the two new faces together.", "The slab is bare and stoichiometric. A learned potential (PET-OMat) chose its cut and starting positions, from which r²SCAN relaxed it. A reconstruction may have been missed, and no other thickness was tried.", "The values leave out spin–orbit coupling.", "The remaining notes are on the crystal's structure and ground state.", "r²SCAN binds trivalent Yb too weakly, by about 0.6 eV for each Yb atom beyond its usual error, and divalent YbCl₂ by 0.4, in our tests against measurement. It also puts Yb's filled 4f levels too high, which narrows the gap of a compound of divalent Yb or closes it.", "r²SCAN can give a metal moments that are too large, or that the real one lacks, and can choose the wrong order."], "caution": "Some of these results are doubtful; see the notes after them.", "values": {"surface_energy_J_per_m2": 1.82, "work_function_eV": 4.03, "tensile_surface_stress_averaged_over_directions_N_per_m": 1.0, "outer_atoms_move_out_from_slab_middle_A": {"Ni": -0.24}, "moment_within_spheres_of_topmost_atoms_μB": {"Yb": 0.38}, "their_moment_within_spheres_in_the_crystal_μB": {"Yb": 0.51}}, "structure": {"cell": {"a": 6.938}, "sites": [["Yb", "4a", 0, 0, 0], ["Ni", "16e", 0.6243, 0.6243, 0.6243], ["Cd", "4c", 0.25, 0.25, 0.25]], "relaxed_in": "r²SCAN", "starting_structure": "a calculated one from the Materials Project", "slab": {"atoms": 60, "thickness_A": 12.3, "surface_cell": {"a": 8.5, "b": 8.5, "gamma": 70.5}}}, "ground_state": {"method": "r²SCAN", "program": "dft", "energy_above_hull_meV_per_atom": 0, "magnetic_order": "antiferromagnetic"}, "notes_on_the_results": {"notes": ["Those differ slightly, which adds to the error of any difference between the runs, and can by itself fail a check.", "Another cut of this face gives 1.79 J/m², as the mean of its two sides."]}, "run_times": {"this_property": ["The learned potential PET-OMat, first guess at the structure, which DFT may not use (12 atoms): 6 s on 4 vCPUs (AMD EPYC).", "The learned potential PET-OMat, screening and relaxations of candidate slabs, 3 runs (at most 96 atoms): from 28 s (1 face) to 1.7 min (7 faces) on 16 vCPUs (AMD EPYC), summing to 3.0 min.", "r²SCAN relaxation in a fixed cell, 6 runs (spin-polarised, cell with vacuum): from 96 s (24 atoms, 64 k-points, 4 steps) to 53 min (72 atoms, 16 k-points, 6 steps) on 16 vCPUs (Intel Xeon), summing to 2.6 h.", "r²SCAN single point, with its SCF unconverged, 2 runs (spin-polarised, cell with vacuum): 21 min (24 atoms, 144 k-points) and 3.1 h (36 atoms, 72 k-points) on 16 vCPUs (Intel Xeon).", "r²SCAN single point, 2 runs (spin-polarised, cell with vacuum): 36 min (24 atoms, 144 k-points) and 4.5 h (36 atoms, 72 k-points) on 32 vCPUs (Intel Xeon).", "r²SCAN single point, 9 runs (spin-polarised): from 4.2 min (12 atoms, 1,296 k-points) to 55 min (60 atoms, 49 k-points, cell with vacuum) on 16 vCPUs (Intel Xeon), summing to 3.5 h.", "r²SCAN single point (72 atoms, 36 k-points, spin-polarised, cell with vacuum): 32 min on 32 vCPUs (Intel Xeon).", "r²SCAN relaxation in a fixed cell, with its SCF unconverged (36 atoms, 32 k-points, spin-polarised, cell with vacuum): 94 min on 16 vCPUs (Intel Xeon).", "r²SCAN relaxation in a fixed cell (36 atoms, 32 k-points, spin-polarised, cell with vacuum, 5 steps): 4.6 h on 32 vCPUs (Intel Xeon).", "Together these used 507 vCPU-hours.", "These runs were for 7 cuts of its faces together."]}}